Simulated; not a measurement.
{"title": "A matched pair for the selective deposition of Mo: Mo(CO)₆, with IMe as the inhibitor, on TiN(100) and on Al₂O₃", "precursor": "Mo(CO)₆ [hexacarbonylmolybdenum]", "inhibitor": "IMe [1,3-dimethylimidazol-2-ylidene]", "co-reactant": "H₂ [hydrogen]", "series": ["Selective deposition: Mo(CO)₆ [hexacarbonylmolybdenum], after each inhibitor, on two surfaces. The first is bare TiN(100), and the second is amorphous Al₂O₃ with 7.2 OH per nm²"], "method": "Plane-wave PAW DFT, on periodic slabs. Learned potentials quenched any glass and proposed the poses and paths, and r²SCAN+rVV10 refined the lowest, so it gives the structures, bond lengths and charges. The other functionals' energies are single points on those structures, with hybrids only where the slab has a gap. A lower pose or path may exist, and only a few sorts of first reaction were searched. On a layer those were up to three sorts at what is left of the surface, and one attack on the inhibitor.", "known_errors": "Such calculations failed our test of whether they predict a measured selectivity. A kinetic rule, which we fixed beforehand, turned their energies into a call of growth on one surface, on the other, or with no selectivity. It was right for 22 of 50 published cases (44%), where always saying “no selectivity” is right for 25. Of the 25 selective cases it got 6 and had 3 backwards, and it called 9 of the other 25 selective. Where all the functionals agreed it was right for 19 of 38. On 24 further cases it got 11, as does that same guess. This tests the slabs, the energies and that rule together, and says nothing of any one energy's accuracy. The simpler comparisons of rates that are given here weren't tested themselves, and neither they nor the methods' agreement should be read as a forecast of whether or where a film grows. Each surface is one small, ideal patch, which is taken to stay as it is. A rate is that of the most reactive site that was found, however scarce, so a face with few such sites can seem as reactive as one with many. Steps, grain boundaries, dirt, later reactions, the precursor's decomposition in the gas and the growth of nuclei are left out, so a ratio of first steps' rates isn't a film's selectivity. This method's transition states missed our check against measurements: r²SCAN+rVV10 put 18 of 19, mostly of small molecules on silicon and metals, lower against the gas than experiments do, and was off by 0.38 eV on average (76% of their mean size, or 3.7 decades in a rate at 250 °C), and rev-vdW-DF2 by 0.30 eV (59%). A second check judged r²SCAN+rVV10's mean errors by pass marks that we fixed beforehand. Its measurements are mostly of small molecules, and its desorptions mostly of weakly bound ones, near 200 K. The 55 free-energy barriers to desorption from metals were 22% off, mostly too high, which passes, but is no better than guessing one value for all (rev-vdW-DF2 was 30% off, mostly too low, and misses). Without Au and Ag r²SCAN+rVV10's error is 32%, which would miss. The 31 on bare oxides and graphite were 18% off, which passes (rev-vdW-DF2 was 29% off, and misses). The 20 prefactors of desorption were 1.5 decades off, mostly too high, which only just passes, but is no better than guessing one value for all. The 16 free-energy barriers to a first reaction on metals were 26% off, mostly too low, which misses (rev-vdW-DF2 was 26% off, mostly too low, and misses). The 14 free-energy barriers to a layer's decomposition on metals were 51% off, mostly too high, which misses, and is no better than guessing one value for all (rev-vdW-DF2 was 50% off, and misses). The worst was four times too high, in a perfect layer that left its fragments no free site, and 3 more layers gave no value. The 10 chances that a precursor reacts at a collision were 4.2 decades off, too high in 8, which misses, and is no better than guessing one value for all (rev-vdW-DF2 was 4.0 decades off, too high in 8, and misses). About half of those references are our estimates from the dose that saturates a face, whereas the calculation is for its best site. The 12 chances that H₂ or CH₄ reacts at a collision with a metal were 1.6 decades off, too high in 12, which passes (rev-vdW-DF2 was 1.0 decades off, too high in 10, and passes). The 43 full layers' densities were 27% off, which misses. On metals the outcome was right for 42 of 43 molecules that react on heating, and 18 of 27 that leave whole, which misses. Another 5 of its slowest cases hadn't ended. No rate was checked for a precursor of Mo, Ru or Hf, on a native oxide, or for any precursor on a layer. The Al₂O₃ slab isn't in its lowest form. The values here count from the slab as it was prepared, unless they say otherwise.", "definitions": "Energies are electronic ones, in eV, with no zero-point term. A binding energy, a top and a reaction energy count from the surface and the molecule apart, and are negative where they lie lower. A reaction's top is its highest saddle, or what stands in for one, and its products may lie higher still. Its barrier is that top above the whole molecule's bound state, as it's given. No barrier was searched between that state and the gas or a path's start, so the desorption barrier is taken as the binding's size. A reaction's values are those of the site where its path was followed, and its product may lie lower at another. A table of the fastest reaction's rates takes each method's own fastest at each temperature. But on a layer each reaction's way in from the gas was followed too, and gives the top where it's the harder step. A layer's loss counts from the intact layer, with any co-reactant apart. It's that of one of the better-held molecules, so a weaker one may go sooner, and the last ones later. A method that has no value for it is given r²SCAN+rVV10's in the fates. Those and the uptakes are a freshly dosed layer's, before any co-reactant. A star marks what is bound to the surface, and ·H a molecule or ligand that has taken up a hydrogen.", "rates": {"about": "Rates are by transition-state theory, from each named method's energies on r²SCAN+rVV10's structures, with a value for each temperature. The spread is the range of the methods' logarithms. rev-vdW-DF2 and optB88-vdW are close kin, so their agreement shows little. Gases are ideal, with their translation, rigid rotation, symmetry number and spin. Calculated vibrations are r²SCAN+rVV10's harmonic ones, of the whole molecule and of the surface's light atoms that it engages. A small imaginary one counts as real, and any under 50 cm⁻¹ is raised to that. Estimated vibrations come from a rule of ours, which turns a gas's rigid motions into soft vibrations and is fitted to calculated ones, so their prefactors are only typical ones. On 919 calculated states, most of them outside that fit, it misses the free energy's thermal part by 12% on average (about 13-fold in a rate at 280 °C), and by far more with bulky ligands, so it's shifted to match a like calculated state where there is one. For a bulky precursor that is bonded or reacting on an insulator's layer, that shift instead comes from fits of ours to how tightly its structure is held, made on about 4,000 calculated states. With each face left out in turn, they miss those states' thermal part by 5% on average (about threefold in a rate at 250 °C). They're less sure in the most crowded states, and at a top that is no saddle. On a conductor's layer the same fits are used, and are less sure, since they were made on insulators. They're corrected there by half of their mean miss on the clean face, for that precursor or else for others. Every site is taken to cover 0.2 nm², to match the calculated one, to ignore its neighbours and to trap each molecule that strikes it while it's empty. Desorption follows from that by detailed balance. “At once” marks a constant over kT/h, about 10¹³ s⁻¹, where this theory fails and no spread is given. A reaction's rate is how fast an unreacted site is converted for good, if that were its only reaction. A product can fall back until its by-product leaves, or until a further step uses it up, which is assumed to take a second. Only the time that a site spends unreacted is counted, so a rate can exceed that step's. A layer's group that leaves as a molecule counts as lost only once it's in the gas. An H atom that splits off an arriving molecule on a metal is assumed not to return. The rate includes the wait for a molecule, so it can't exceed the collisions, and methods that all reach that limit may still differ on the barrier. Tunnelling, other conformers and a weakly bound molecule's free gliding are left out, so the spread isn't the whole error. These are single steps on an ideal face, and not rates of growth.", "celsius": [150, 250, 350], "pressures_Pa": {"precursor": 10, "inhibitor": 100, "co-reactant": 100}}, "surfaces": {"TiN(100)": {"is": "bare TiN(100)", "work_function_eV": {"r²SCAN+rVV10": 2.79}}, "Al₂O₃": {"is": "amorphous Al₂O₃ with 7.2 OH per nm²", "note": "This is one patch of 1.1 nm² of one glass, whose sites differ from each other and from other patches'.", "slab's_band_edges_from_the_vacuum_eV": {"r²SCAN+rVV10": {"highest_filled": -6.72, "lowest_empty": -2.14}, "HSE06-D3(BJ)": {"highest_filled": -7.6, "lowest_empty": -1.92}}}}, "precursor_on_the_clean_surfaces": {"TiN(100)": {"cell": "1.16 nm², 104 atoms before the gas, 3×3 k-points and 540 eV", "whole_molecule": {"held_by": "2 bonds between its C and the face's Ti and 4 bonds between its O and the face's Ti", "shortest_distances_Å": {"its C to the face's Ti": 2.12, "its O to the face's Ti": 2.11}, "its_most_stretched_bond": "Mo–C, by 9%", "bader_charge_of_the_bound_molecule_e": -1.31, "binding_energy_eV": {"r²SCAN+rVV10": -1.66, "rev-vdW-DF2": -1.1, "optB88-vdW": -1.33, "spread": "0.56 eV (34%)"}, "vibrations": "calculated", "desorption": {"log10_prefactor_per_second_at_250_C": 19.5, "log10_rate_constant_per_second": {"r²SCAN+rVV10": [0.3, 4.0, 6.5], "rev-vdW-DF2": [7.0, 9.4, 11.0], "optB88-vdW": [7.2, 9.1]}}}, "fastest_reaction_by_r²SCAN+rVV10_at_250_C": {"equation": "Mo(CO)₆ → Mo(CO)₅* + CO* (one of its paths)", "doubts": ["Some of these results are doubtful; see the notes after them."], "sort": "scission of its Mo–CO bond", "lengths_at_its_top_Å": {"Mo–C, parting": 2.5}, "bader_charge_of_the_gas's_atoms_at_its_end_e": -1.59, "reaction_energy_eV": {"r²SCAN+rVV10": -2.49, "rev-vdW-DF2": -1.81, "optB88-vdW": -2.11, "spread": "0.68 eV (27%)"}, "vibrations": "calculated", "log10_prefactor_per_second_at_250_C": 13.7, "notes_on_the_results": {"doubts": ["Its saddle is DFT's version of a proposed path's top, and wasn't joined to the reactants and the product, so a higher one may lie on the way.", "Its reaction energy is that of a lower form of the product, to which no way was calculated."]}}, "other_reactions": [{"equation": "Mo(CO)₆ → MoC₆O₆*, with new covalent bonds", "no_result": "DFT followed it, but its top, its product or its rate was unsound, so its values are left out. As calculated it wasn't clearly faster than those that are given, though it might be."}, {"equation": "Mo(CO)₆ → Mo(CO)₅* + CO* (one of its paths)", "doubts": ["Some of these results are doubtful; see the notes after them."], "r²SCAN+rVV10": {"reaction_energy_eV": -2.49}, "notes_on_the_results": {"doubts": ["Its saddle is very loose, or another motion's.", "Its reaction energy is that of a lower form of the product, to which no way was calculated."]}}]}, "Al₂O₃": "It isn't given here."}, "inhibitor_on_the_clean_surfaces": {"TiN(100)": {"cell": "1.16 nm², 104 atoms before the gas, 3×3 k-points and 510 eV", "whole_molecule": {"held_by": "1 bond between its C and the face's Ti", "shortest_distances_Å": {"its C to the face's Ti": 2.3}, "bader_charge_of_the_bound_molecule_e": -0.02, "binding_energy_eV": {"r²SCAN+rVV10": -1.58, "rev-vdW-DF2": -1.41, "optB88-vdW": -1.52, "spread": "0.17 eV (11%)"}, "vibrations": "calculated", "desorption": {"log10_prefactor_per_second_at_250_C": 17.7, "log10_rate_constant_per_second": {"r²SCAN+rVV10": [0.2, 3.6, 5.8], "rev-vdW-DF2": [2.3, 5.3, 7.2], "optB88-vdW": [0.9, 4.1, 6.3], "spread": [2.1, 1.7, 1.4]}}}, "fastest_reaction_by_r²SCAN+rVV10_at_250_C": {"equation": "IMe → C₅H₇N₂* + H*, by C–H scission, on the face's metal atoms", "sort": "scission of one of its C–H bonds on the face's metal atoms", "lengths_at_its_top_Å": {"C–H, parting": 1.63}, "bader_charge_of_the_gas's_atoms_at_its_end_e": -1.05, "reaction_energy_eV": {"r²SCAN+rVV10": -1.42, "rev-vdW-DF2": -1.03, "optB88-vdW": -1.26, "spread": "0.39 eV (27%)"}, "vibrations": "calculated", "log10_prefactor_per_second_at_250_C": 12.6}, "other_reactions": [{"equation": "IMe → C₅H₈N₂*, with new covalent bonds", "r²SCAN+rVV10": {"reaction_energy_eV": -1.38}, "notes_on_the_results": {"doubts": ["At 250 °C its product mostly falls back."]}}, {"equation": "IMe → C₅H₇N₂* + H*, by C–H scission, with the H going to the face's N", "r²SCAN+rVV10": {"reaction_energy_eV": -0.83}, "notes_on_the_results": {"doubts": ["At 250 °C its product mostly falls back."]}}]}, "Al₂O₃": {"whole_molecule": {"held_by": "1 bond between its C and the face's Al", "shortest_distances_Å": {"its C to the face's Al": 2.09}, "bader_charge_of_the_bound_molecule_e": 0.04, "binding_energy_eV": {"r²SCAN+rVV10": -1.89, "rev-vdW-DF2": -1.8, "optB88-vdW": -1.99, "HSE06-D3(BJ)": -1.88, "ωB97M-V": -1.93, "spread": "0.19 eV (10%)"}, "vibrations": "calculated", "desorption": {"log10_prefactor_per_second_at_250_C": 18.0, "log10_rate_constant_per_second": {"r²SCAN+rVV10": [-2.8, 1.2, 3.9], "rev-vdW-DF2": [-1.6, 2.2, 4.7], "optB88-vdW": [-3.9, 0.3, 3.1], "HSE06-D3(BJ)": [-2.7, 1.3, 4.0], "ωB97M-V": [-3.2, 0.9, 3.6], "spread": [2.3, 1.9, 1.6]}}}, "fastest_reaction_by_r²SCAN+rVV10_at_250_C": {"equation": "O–H* + IMe → O* and (IMe·H)*", "doubts": ["Some of these results are doubtful; see the notes after them."], "sort": "protonation of its carbene by the face's O–H", "bader_charge_of_the_gas's_atoms_at_its_end_e": 0.59, "reaction_energy_eV": {"r²SCAN+rVV10": -1.79, "rev-vdW-DF2": -1.72, "optB88-vdW": -1.97, "HSE06-D3(BJ)": -1.81, "ωB97M-V": -1.77, "spread": "0.25 eV (14%)"}, "vibrations": "calculated", "notes_on_the_results": {"doubts": ["No barrier was found on the path to its product. By r²SCAN+rVV10 at 250 °C its product mostly falls back, so its rate rests on the assumed further step, and would be higher if that is quicker."]}}}}, "inhibitor_layers": {"TiN(100)": {"form": "a layer of C₅H₇N₂ from IMe, held by C–Ti bonds (IMe → C₅H₇N₂* + ½ H₂)", "molecules_in_the_cell": 6, "molecules_per_nm2": 3.4, "height_Å": 5.4, "bonds_to_the_face": {"C–Ti": {"for_each_molecule": 2.0, "mean_Å": 2.24}}, "share_of_the_face_hidden_from_above": 0.92, "widest_opening_from_above_Å": 2.7, "widest_opening_with_one_missing_Å": 3.2, "energy_of_adding_the_first_eV": {"r²SCAN+rVV10": -1.47, "rev-vdW-DF2": -1.22, "optB88-vdW": -1.38, "spread": "0.25 eV (17%)"}, "loss_by_H₂": {"equation": "C₅H₇N₂* + H₂ → IMe + H*", "doubts": ["Some of these results are doubtful; see the notes after them."], "note": "In r²SCAN+rVV10 its top is crossed far faster than this, and the rate is set by the escape of what leaves.", "reaction_energy_with_the_by_product_adsorbed_eV": {"r²SCAN+rVV10": 0.13, "rev-vdW-DF2": 0.18, "optB88-vdW": 0.18, "spread": "0.05 eV (38%)"}, "reaction_energy_with_the_by_product_in_the_gas_eV": {"r²SCAN+rVV10": 1.91, "rev-vdW-DF2": 1.74, "optB88-vdW": 1.98, "spread": "0.24 eV (13%)"}, "vibrations": "calculated", "log10_rate_per_molecule_per_second": {"r²SCAN+rVV10": [-13.3, -8.8, -5.8], "rev-vdW-DF2": [-11.1, -4.5], "optB88-vdW": [-14.0, -9.4, -6.3]}, "notes_on_the_results": {"doubts": ["A stretch of its way has no located saddle, and a higher one may lie there."]}}}, "Al₂O₃": {"form": "a layer of whole IMe molecules (IMe → IMe*)", "doubts": ["Some of these results are doubtful; see the notes after them."], "molecules_in_the_cell": 1, "molecules_per_nm2": 0.9, "height_Å": 3.9, "bonds_to_the_face": {"C–Al": {"for_each_molecule": 1.0, "mean_Å": 2.08}}, "share_of_the_face_hidden_from_above": 0.27, "widest_opening_from_above_Å": 7.6, "face's_protons_left_in_the_cell": {"O–H": 8}, "energy_of_adding_the_first_eV": {"r²SCAN+rVV10": -1.89, "rev-vdW-DF2": -1.8, "optB88-vdW": -1.99, "HSE06-D3(BJ)": -1.88, "ωB97M-V": -1.94, "spread": "0.19 eV (10%)"}, "notes_on_the_results": {"doubts": ["The layer that we call full hides 27% of the face, not counting the face's own groups, and has an opening 7.6 Å wide. One more molecule can be added, and only our criterion on its energy stops the layer there."]}}}, "precursor_on_a_full_layer": {"TiN(100)": {"note": "These take the layer as given, though r²SCAN+rVV10 doesn't show it to stay at 150 °C.", "cell": "1.78 nm², with 244 atoms in the slab and its layer, 2×2 k-points and a cutoff of 540 eV", "doubts": ["Some of these results are doubtful; see the notes after them."], "not_searched": ["The clean face's reaction Mo(CO)₆ → MoC₆O₆*, with new covalent bonds wasn't searched here."], "whole_molecule": {"held_by": "the charge that it has traded with the surface, with no bond or hydrogen bond, going by distances", "shortest_distances_Å": {"its O to an inhibitor's H": 2.52}, "height_of_its_Mo_above_the_undisturbed_layer's_highest_heavy_atom_Å": 2.0, "bader_charge_of_the_bound_molecule_e": -0.43, "binding_energy_eV": {"r²SCAN+rVV10": -0.85, "rev-vdW-DF2": -0.72, "optB88-vdW": -1.01, "spread": "0.29 eV (34%)"}, "vibrations": "estimated", "desorption": {"log10_prefactor_per_second_at_250_C": 16.4, "log10_rate_constant_per_second": {"r²SCAN+rVV10": [7.7, 9.4, 10.5], "rev-vdW-DF2": [9.2, 10.6, 11.5], "optB88-vdW": [5.7, 7.8, 9.1], "spread": [3.5, 2.8, 2.4]}}}, "fastest_reaction_by_r²SCAN+rVV10_at_250_C": {"equation": "Mo(CO)₆ → Mo(CO)₅* + CO*", "doubts": ["Some of these results are doubtful; see the notes after them."], "sort": "scission of its Mo–CO bond", "lengths_at_its_top_Å": {"Mo–C, parting": 3.07}, "reaction_energy_eV": {"r²SCAN+rVV10": -0.8, "rev-vdW-DF2": -0.54, "optB88-vdW": -0.89, "spread": "0.35 eV (44%)"}, "vibrations": "estimated", "log10_prefactor_per_second_at_250_C": 11.7, "notes_on_the_results": {"doubts": ["By r²SCAN+rVV10 at 250 °C its product mostly falls back, so its rate rests on the assumed further step, and would be higher if that is quicker.", "Its saddle wasn't followed down to the reactants and the products.", "Its product has a MoC₅O₅ with no bond to the face or the layer. Whether that would stay wasn't calculated.", "The single point of the reaction's top lies 0.05 eV below the run that made its structure, so the two are probably in different electronic states."]}}, "notes_on_the_results": {"doubts": ["The bound precursor is partly or wholly an ion, with no bond to the face or the layer. Such ions repel, so this binding holds only for about one to a cell, and doesn't show that they would fill the sites. No hybrid checked that transfer of charge, which semilocal functionals tend to overstate."]}}, "Al₂O₃": {"note": "These take the layer as given, though r²SCAN+rVV10 doesn't show it to stay at 250 or 350 °C.", "not_searched": ["The products of an attack at a lone pair of the inhibitor's N didn't keep their bonds as DFT relaxed them."], "whole_molecule": {"held_by": "hydrogen bonding of its O to the face's H", "shortest_distances_Å": {"its O to the face's H": 2.04}, "height_of_its_Mo_above_the_undisturbed_layer's_highest_heavy_atom_Å": -0.5, "bader_charge_of_the_bound_molecule_e": -0.05, "binding_energy_eV": {"r²SCAN+rVV10": -0.87, "rev-vdW-DF2": -0.68, "optB88-vdW": -1.0, "HSE06-D3(BJ)": -0.93, "ωB97M-V": -0.9, "spread": "0.32 eV (37%)"}, "vibrations": "estimated", "desorption": {"log10_prefactor_per_second_at_250_C": 16.4, "log10_rate_constant_per_second": {"r²SCAN+rVV10": [7.4, 9.2, 10.3], "rev-vdW-DF2": [9.6, 10.9, 11.8], "optB88-vdW": [5.8, 7.8, 9.2], "HSE06-D3(BJ)": [6.7, 8.6, 9.8], "ωB97M-V": [8.9, 10.1]}}}, "fastest_reaction_by_r²SCAN+rVV10_at_250_C": {"equation": "Mo(CO)₆ → Mo(CO)₅* + CO", "sort": "loss of its CO to the gas", "lengths_at_its_top_Å": {"Mo–C, parting": 2.75, "Mo–O, forming": 2.73}, "reaction_energy_with_the_by_product_in_the_gas_eV": {"r²SCAN+rVV10": -0.17, "rev-vdW-DF2": -0.01, "optB88-vdW": -0.31, "HSE06-D3(BJ)": -0.26, "ωB97M-V": -0.23, "spread": "0.30 eV (176%)"}, "desorption_barrier_of_the_by_product_eV": {"r²SCAN+rVV10": 0.23, "rev-vdW-DF2": 0.17, "optB88-vdW": 0.26, "HSE06-D3(BJ)": 0.19, "ωB97M-V": 0.22, "spread": "0.09 eV (39%)"}, "vibrations": "calculated and estimated", "log10_prefactor_per_second_at_250_C": 12.6}}}, "precursor_on_a_layer_with_one_molecule_missing": {"TiN(100)": {"note": "These take the layer as given, though r²SCAN+rVV10 doesn't show it to stay at 150 °C.", "cell": "1.78 nm², with 230 atoms in the slab and its layer, 2×2 k-points and a cutoff of 540 eV", "not_searched": ["The clean face's reaction Mo(CO)₆ → MoC₆O₆*, with new covalent bonds wasn't searched here.", "The products of an attack at a lone pair of the inhibitor's N didn't keep their bonds as DFT relaxed them."], "whole_molecule": {"held_by": "bonding of its O to the face's Ti", "shortest_distances_Å": {"its O to the face's Ti": 2.49}, "height_of_its_Mo_above_the_undisturbed_layer's_highest_heavy_atom_Å": 0.4, "bader_charge_of_the_bound_molecule_e": -0.62, "binding_energy_eV": {"r²SCAN+rVV10": -1.08, "rev-vdW-DF2": -0.74, "optB88-vdW": -1.09, "spread": "0.35 eV (32%)"}, "vibrations": "estimated", "desorption": {"log10_prefactor_per_second_at_250_C": 18.0, "log10_rate_constant_per_second": {"r²SCAN+rVV10": [6.1, 8.4, 9.9], "rev-vdW-DF2": [10.1, 11.6, 12.6], "optB88-vdW": [6.0, 8.3, 9.8], "spread": [4.1, 3.3, 2.8]}}}}, "Al₂O₃": "The cell holds one molecule, so this is the clean surface."}, "comparison": {"about": "These are calculated steps on ideal slabs, and no forecast of whether or where a film grows, even where the methods agree. A rule that we built on such steps called 22 of 50 published cases of selective deposition rightly (44%), where always saying “no selectivity” gets 25. What follows comes from the same states as the rates above. The precursor's uptake is how often an empty site gains it for at least a second. Where the bound molecule stays that long, every collision is assumed to count, less any that a calculated saddle before that state turns back. Otherwise it's the collisions times the chance of its likeliest reaction that leaves its central atom there. It has a range where a product can fall back or carry that atom off, or where the whole molecule, if it ignored its neighbours, would fill most sites but leaves within a second, as the further step that uses that state up takes a second or no time. Where r²SCAN+rVV10 has a by-product leave within that second, its calculated exit is the further step, and gives no range. By our own criterion the inhibitor stays where a lone molecule takes the layer's form within 100 s at 100 Pa, and then can't return to the gas within a second. A form that loses an H to a metal, or an acidic one to a bare metallic nitride's N or a metal's adsorbed O (whose hop to the metal is assumed), stays instead unless it's over 0.2 eV uphill in free energy, with that H adsorbed or gone as H₂ at 0.1 Pa, and always where we lack the H's energy. The layer is then taken to be complete, unless heat removes one of its molecules, or takes one over the top of a scission on a metal (other than a β hydrogen's), within a second, which may only thin it, and the precursor then has no rate. Nor has it where a form that wouldn't last crosses such a top, or loses one of two fragments other than H, sooner than it returns to the gas. Otherwise, where no form stays the surface is taken to be clean, though a few molecules may still break there, and where only another form does, whose layer wasn't calculated, the precursor has no rate. A layer is full by our own cut-off on what a further molecule gains, and a missing molecule's site is as it was before the inhibitor came. Further bonds, cross-links and reactions of a molecule's leftover ligands are left out, and only a few sorts of loss were searched. A form that has given off a by-product is assumed not to return, though on a hydroxylated oxide it might, by taking a neighbouring OH's proton.", "the_inhibitor's_fate": {"TiN(100)": {"note": "These leave out its decomposition, which has no calculated rate.", "r²SCAN+rVV10": ["reacts too slowly to stay", "stays unless it decomposes", "stays unless it decomposes"], "rev-vdW-DF2": ["reacts too slowly to stay", "stays unless it decomposes", "stays unless it decomposes"], "optB88-vdW": ["reacts too slowly to stay", "stays unless it decomposes", "stays unless it decomposes"]}, "Al₂O₃": {"r²SCAN+rVV10": ["stays", "doesn't stay", "doesn't stay"], "rev-vdW-DF2": ["stays", "doesn't stay", "doesn't stay"], "optB88-vdW": ["stays", "doesn't stay", "doesn't stay"], "HSE06-D3(BJ)": ["stays", "doesn't stay", "doesn't stay"], "ωB97M-V": ["stays", "doesn't stay", "doesn't stay"]}}, "at_250_C": {"the inhibitor": "By r²SCAN+rVV10, on TiN(100) the inhibitor stays unless it decomposes, and on Al₂O₃ it doesn't stay. On TiN(100) no rate is given for the layer's loss by heat."}}}